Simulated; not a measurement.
{"formula": "HgFeF6", "space_group": "P-1", "property": "magnetic ground state among collinear orders", "method": {"name": "r²SCAN+U (U = 2.5 eV on Fe)", "program": "dft", "known_error": "On oxides and halides with a U in our tests, it told rightly whether a magnet has a net moment or is an antiferromagnet in 158 of 184, missed measured ordered moments by 0.3 μB on average, and gave an order to 10 of 11 that really have none. Its competing phases and elements may have used any of our builds. Put on one zero, their energies agreed within 0.13 meV per atom in nine of ten, but about one magnetic run in fifty ended in another state."}, "notes": ["The moments are spins alone, and a site's is that within a sphere whose radius is about 0.4 of its atom's shortest bond.", "A label such as F2 counts that element's sites, in the structure's order.", "The values with spin–orbit coupling rest on a further run, with no atom moved and the spins started along c. All the others leave it out.", "In our tests on five chlorides and bromides, the gap in r²SCAN with a U was up to 1.5 eV too narrow. We have tested no fluoride, whose gap may be several eV too narrow.", "With a U, an order of the d orbitals can distort a crystal far more than it really does."], "caution": "Some of these results are doubtful; see the notes after them.", "structure": {"cell": {"a": 5.093, "b": 5.155, "c": 5.489, "alpha": 65.54, "beta": 67.44, "gamma": 61.76}, "sites": [["Hg", "1a", 0, 0, 0], ["Fe", "1h", 0.5, 0.5, 0.5], ["F", "2i", 0.1555, 0.4414, 0.7154], ["F", "2i", 0.2611, 0.8935, 0.2634], ["F", "2i", 0.466, 0.7044, 0.7114]], "relaxed_in": "r²SCAN+U (U = 2.5 eV on Fe)", "starting_structure": "a calculated one, made by putting other elements into a structure from the Materials Project or the Crystallography Open Database and relaxing it with the learned potential PET-OMat"}, "values": {"magnetic_order": "antiferromagnetic", "kind_of_order_is_decided_in_this_method": false, "net_moment_μB_per_formula_unit": 0.0, "site_moments_μB": {"Fe": [3.32, -3.32], "F2": [0.08, -0.08]}, "with_spin_orbit": {"sizes_of_spin_moments_μB": {"Fe": 3.32}}, "without_it_on_the_same_k_points": {"sizes_of_spin_moments_μB": {"Fe": 3.32}}, "list_of_orders_from_another_structure_or_filling": [{"order": "parallel spins", "energy_meV_per_magnetic_atom": 0}, {"order": "spins opposed in 2/3 of the Fe–Fe pairs at 5.17 Å and 1/3 at 5.72 Å", "energy_meV_per_magnetic_atom": 49}, {"order": "the ground state's order (spins opposed in 2/3 of the Fe–Fe pairs at 5.17 Å and 2/3 at 5.72 Å)", "energy_meV_per_magnetic_atom": 56}, {"order": "spins opposed in none of the Fe–Fe pairs at 5.17 Å and all at 5.72 Å", "energy_meV_per_magnetic_atom": 62}]}, "ground_state": {"method": "r²SCAN+U", "program": "dft", "energy_above_hull_meV_per_atom": 28}, "notes_on_the_results": {"notes": ["By their coarse meshes of k-points, the list's energies can be several meV off.", "The runs in the list of orders had another structure, spin state or filling of the orbitals than the ground state, so their energies don't measure the coupling of its spins.", "The crystal's relaxation began in space group R-3 with 8 atoms in the primitive cell, and didn't keep that symmetry.", "The magnetic order is undecided, since the lowest states are too close to rank with confidence. One of them has a net moment of 4.0 μB per formula unit, and the values are for another. Spins are parallel out to 5.09 Å, and opposed in all of the Fe–Fe pairs at 5.15 Å and in all at 5.26 Å. The spins form alternating (011) layers, 3.8 Å apart.", "This is the lowest state found from ten collinear starts. The list's distances and energies, per Fe, are from rougher runs with fewer k-points, on one structure from earlier in the search, far from the final one. With the two compared states relaxed and with the full k-points, this state lies 0.5 meV per Fe below parallel spins. The gap depends on the order: in r²SCAN+U and on the same k-points, another state, with a net moment of 4.0 μB per formula unit, has a gap that is 0.31 eV narrower.", "This order ends lower than in the list, after a relaxation that strains the crystal by up to 5.4% and shifts atoms by up to 0.17 Å.", "Parallel spins gain 56 meV per Fe by a distortion that changes the crystal's symmetry, to which an opposed order led, and the comparison allows for that.", "The electrons with a U may settle in several states, and this is the lowest that a search found in this cell. The orbitals with a U have less symmetry than the starting structure, and the atoms were free to follow."]}}